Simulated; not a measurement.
{"formula": "SrMnP2O7", "space_group": "P2_1/c", "property": "band gap", "method": {"name": "HSE06, without phonons or spin–orbit coupling", "program": "dft"}, "notes": ["Whether the gap is direct is judged in the zone of the magnetic cell, which is twice as large as the crystal's primitive cell and folds its bands.", "Excitations within a partly filled d shell can absorb light far below this gap.", "The remaining notes are on the crystal's structure and ground state.", "r²SCAN+U can choose the wrong magnetic order, or give one to a crystal that really has none."], "structure": {"cell": {"a": 5.389, "b": 8.413, "c": 13.901, "beta": 113.06}, "sites": [["Sr", "4e", 0.0607, 0.1666, 0.2747], ["Mn", "4e", 0.4252, 0.1474, 0.6019], ["P", "4e", 0.212, 0.7065, 0.022], ["P", "4e", 0.4127, 0.5336, 0.6686], ["O", "4e", 0.0527, 0.1701, 0.4672], ["O", "4e", 0.201, 0.6963, 0.9111], ["O", "4e", 0.2881, 0.6108, 0.5537], ["O", "4e", 0.2851, 0.0592, 0.7868], ["O", "4e", 0.2792, 0.6147, 0.7346], ["O", "4e", 0.3295, 0.1395, 0.1539], ["O", "4e", 0.4442, 0.6059, 0.097]], "relaxed_in": "r²SCAN+U (U = 1.7 eV on Mn)", "starting_structure": "a calculated one from the Materials Project"}, "values": {"band_gap_eV": 5.44, "gap_type": "direct", "least_direct_gap_eV": 5.44, "sizes_of_the_largest_moments_within_atomic_spheres_μB": {"Mn": 4.18}}, "ground_state": {"method": "r²SCAN+U", "program": "dft", "energy_above_hull_meV_per_atom": 0, "band_gap_eV": 4.39, "magnetic_order": "antiferromagnetic"}, "notes_on_the_results": {"on_the_method": {"known_error": "We have no test on such salts of divalent manganese, and in our tests on ten ionic halides without moments, to which it gave 4 to 6 eV, HSE06 was 1.1 to 2.6 eV narrower than the measured band gap."}}, "run_times": {"this_property": ["HSE06 single point with band energies (88 atoms, 4 k-points, bands at 2 k-points, spin-polarised): 71 s on 32 vCPUs (AMD EPYC)."]}}